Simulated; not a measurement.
{"formula": "Cs3NaU2S6", "space_group": "C2/m", "property": "orbital make-up of the electronic states", "method": {"name": "r²SCAN+rVV10, with Löwdin's projections of the states", "program": "our DFT code", "known_error": "In our tests on 61 crystals, our DFT code and VASP agreed within 0.05 eV on a centre and 1 point on a share nine times in ten, but another choice of orbitals often changes a share by 10 to 60% of itself, and typically moves a centre by 0.1 eV, or by 0.3 for an early metal's d and 0.7 for a metal's p."}, "notes": ["Our DFT code projects the states on free atoms' orbitals, made orthogonal by Löwdin's method, and our own script averages over energy, so counts and shares are approximate.", "A shell's centre is the mean energy of the middle 80% of its filled states, over all its element's atoms, and its marks are the means around their 10% and 90% points. Its count includes its share of the bonds, so a formally empty shell has one too.", "Energies are from the Fermi level, and states are counted down to −12 eV, or −17 for Cs 5p, U 6d and S 3p. A shell may have gaps between its marks, so its centre is a mean and needn't be a level. Weight in a distant band can pull a mark far out, and the centre too.", "In reality the 5f states of U are much changed by spin–orbit coupling and by correlation, which are left out, so their figures are only a rough guide.", "Densities of states are of both spins, and are converged to about 5%, except beside narrow peaks and in dips. Those at the Fermi level are averaged over about 0.1 eV, so beside a steep edge they take in its tail.", "The empty d shell of Cs isn't projected on, though those of Ca, Sr and Ba are. So the other atoms' figures take in part of that weight, and can read up to about a fifth higher than they would beside one of those three.", "The rest of the states lies in shells that aren't named, such as most elements' outer s, or in no orbital, as between the atoms. Most metals' empty p shells aren't projected on, so their neighbours' counts and shares take in part of that weight.", "The d shell of U is wide enough to take in part of the neighbours' states, so its weight in the filled states and at the Fermi level can be too high.", "These states are calculated without spin–orbit coupling, which would split Cs 5p.", "The remaining notes are on the crystal's structure and ground state.", "A partly filled 5f shell has several states in r²SCAN, and a calculation can end in one that is up to 0.1 eV per atom above the lowest, with another gap and another ranking of the magnetic orders.", "The ground state's moments on uranium are the spins alone, without the orbital moments that spin–orbit coupling brings. The real moments on uranium, and their order, may be quite different, or they may vanish.", "r²SCAN puts the filled 5f levels of uranium too high and the empty ones too low, which can close a gap, and then makes its magnetic order unreliable.", "The ground state's two gaps alone don't show whether spin–orbit coupling has inverted the bands.", "r²SCAN+rVV10 can give a metal moments that are too large, or that the real one lacks, and can choose the wrong order."], "caution": "The crystal's structure or ground state is in some doubt; see the notes after the results.", "structure": {"cell": {"a": 7.146, "b": 12.382, "c": 8.334, "beta": 106.41}, "sites": [["Cs", "2a", 0, 0, 0], ["Cs", "4g", 0, 0.3439, 0], ["Na", "2d", 0, 0.5, 0.5], ["U", "4h", 0, 0.1672, 0.5], ["S", "4i", 0.2017, 0, 0.6804], ["S", "8j", 0.2427, 0.3191, 0.6865]], "relaxed_in": "r²SCAN+rVV10", "starting_structure": "a calculated one from the Alexandria database"}, "values": {"filled_shells": {"Cs 5p": {"electrons_per_atom": 5.9, "centre_eV": -9.67, "lower_mark_eV": -10.3, "upper_mark_eV": -9.4}, "U 6d": {"electrons_per_atom": 2.4, "centre_eV": null, "lower_mark_eV": null, "upper_mark_eV": -2.7}, "U 5f": {"electrons_per_atom": 2.9, "centre_eV": -1.16, "lower_mark_eV": -2.8, "upper_mark_eV": -0.2}, "S 3p": {"electrons_per_atom": 4.8, "centre_eV": -3.0, "lower_mark_eV": -4.1, "upper_mark_eV": -2.2}}, "states_at_the_fermi_level_per_eV_per_atom": 0.16, "mean_states_per_eV_per_atom_in_ranges_from_the_fermi_level": {"−1.5 to 0 eV": 0.22, "−0.3 to 0 eV": 0.23, "0 to 0.3 eV": 0.19, "0 to 1.5 eV": 0.78}, "shares_at_the_fermi_level_percent": {"U 5f": 80, "S 3p": 10, "U 6d": 6, "the rest": 4}, "states_at_the_fermi_level_per_eV_per_atom_of_its_element": {"U 6d": 0.056, "U 5f": 0.76, "S 3p": 0.03}}, "ground_state": {"method": "r²SCAN+rVV10", "program": "our DFT code", "energy_above_hull_meV_per_atom": 0, "magnetic_order": "ferromagnetic", "kind_of_order_is_decided_in_this_method": false}, "notes_on_the_results": {"notes": ["Part of U 6d lies far down, among the s bands, which pull its lower mark down to −12.9 eV, and can pull its centre too, which comes out at −5.05 eV, so neither is given as a value.", "Within 1.5 eV of the Fermi level the density of states, per eV and atom and averaged over about 0.1 eV, is highest (2.73) at +1.40 eV. Unaveraged, it is under 0.002, as in a gap or a very light band, from about −2.02 to −0.87 eV.", "The remaining notes are on the crystal's structure and ground state.", "The magnetic order is undecided, since the states that were compared may fill their orbitals differently.", "The ground state's bands, in r²SCAN+rVV10, touch or overlap only slightly, and that functional can close a real gap."]}, "run_times": {"this_property": ["Our DFT code, r²SCAN+rVV10 single point with density of states (12 atoms, 180 k-points, 1,089-point k-mesh for the density of states, spin-polarised): 71 s on 16 vCPUs (AMD EPYC)."]}}